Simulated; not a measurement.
{"formula": "UB12", "space_group": "Fm-3m", "property": "surface energy and work function", "of": {"face": "(1 1 0)", "termination": "half a plane of UB2, with 5 B at 0.88 Å beneath it as cut"}, "method": {"name": "r²SCAN on a slab", "program": "dft"}, "notes": ["The cut leaves half of one plane on each side, and a face that ends in a whole plane can have very different values.", "The slab is bare and stoichiometric. A learned potential (PET-OMat) chose its cut and starting positions, from which r²SCAN relaxed it.", "The values leave out spin–orbit coupling.", "The remaining notes are on the crystal's structure and ground state.", "A partly filled 5f shell has several states in r²SCAN, and a calculation can end in one that is up to 0.1 eV per atom above the lowest, with another gap and another ranking of the magnetic orders. In our tests, r²SCAN's volumes for metals with moments on uranium ran from 4% too small to 7% too large.", "DFT can miss strong correlation in the 5f bands of uranium, so the real states at the Fermi level may be quite different."], "caution": "Some of these results are doubtful; see the notes after them.", "structure": {"cell": {"a": 7.449}, "sites": [["U", "4a", 0, 0, 0], ["B", "48i", 0.5, 0.1696, 0.1696]], "relaxed_in": "r²SCAN", "starting_structure": "a measured one from the Crystallography Open Database", "slab": {"atoms": 104, "thickness_A": 10.5, "surface_cell": {"a": 9.12, "b": 9.12, "gamma": 70.5}}}, "values": {"surface_energy_J_per_m2": null, "work_function_eV": null}, "ground_state": {"method": "r²SCAN", "program": "dft", "energy_above_hull_meV_per_atom": 0, "magnetic_order": "antiferromagnetic"}, "notes_on_the_results": {"notes": ["Those differ slightly, which adds to the error of any difference between the runs, and can by itself fail a check.", "The slab, or the cell that it's set against, may not have kept the crystal's state of spins and orbitals. So its figures are unreliable, and none is given as a value.", "The cut breaks 35.7 U–B (2.77 Å) and 22.9 B–B (1.69 to 1.79 Å) bonds per nm², for the two new faces together.", "The remaining notes are on the crystal's structure and ground state.", "The ground state's moments on uranium are the spins alone, without the orbital moments that spin–orbit coupling brings. The real moments on uranium, and their order, may be quite different, and in many such metals they vanish.", "Only some starts reach its moments, and DFT often gives such a metal moments that the real one lacks, so this one's may not be real.", "Spin–orbit coupling takes the ground state's density of states at the Fermi level from 0.24 to 0.30 per eV per atom.", "Spin–orbit coupling takes the ground state's largest spin moment from 0.92 to 0.44 μB."], "on_the_method": {"known_error": "None applies, since it gives no value."}}, "run_times": {"this_property": ["The learned potential PET-OMat, first guess at the structure, which DFT may not use (26 atoms): 12 s on 4 vCPUs (AMD EPYC).", "The learned potential PET-OMat, screening and relaxations of candidate slabs, 5 runs: from 10 s (at most 96 atoms) to 5.0 min (at most 200 atoms, 3 faces) on 16 vCPUs (AMD EPYC), summing to 13 min.", "r²SCAN relaxation in a fixed cell, 5 runs (spin-polarised, cell with vacuum): from 51 s (52 atoms, 49 k-points, 6 steps) to 20 min (104 atoms, 16 k-points, 15 steps) on 16 vCPUs, summing to 35 min.", "r²SCAN single point, 5 runs (spin-polarised): from 44 s (52 atoms, 121 k-points, cell with vacuum) to 3.1 min (78 atoms, 66 k-points, cell with vacuum) on 16 vCPUs (AMD EPYC), summing to 9.8 min.", "r²SCAN single point (26 atoms, 968 k-points, spin-polarised): 4.1 min on 4 vCPUs (Intel Xeon Platinum 8488C).", "r²SCAN single point, 2 runs (104 atoms, 36 k-points, spin-polarised, cell with vacuum): 40 to 51 min each on 16 vCPUs (AMD EPYC).", "Together these used 40 vCPU-hours.", "These runs were for 5 cuts of its faces together."]}}